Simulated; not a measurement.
{"formula": "LiBaAuS2", "space_group": "P2/c", "property": "refractive index and optical absorption", "method": {"name": "r²SCAN+rVV10 by independent particles, moved to HSE06's gap, without excitons, local fields, phonons or spin–orbit coupling", "program": "dft", "known_error": "In our tests on 54 crystals with direct gaps over 1.2 eV, it missed the refractive index measured below the gap by 3% on average, while Abbe numbers were about a quarter too high, and absorption near the edge was often only half the measured."}, "notes": ["If p, d or f levels of Au form a band edge, spin–orbit coupling mixes them, which can brighten a weak or forbidden transition, though not one that parity forbids, and can shrink the spread between polarisations.", "The onsets share the error of HSE06's gap. In our tests on 150 semiconductors to which it gave 1 to 4 eV, HSE06 missed the measured gap by 0.3 eV on average, and was up to about 1 eV too narrow in ionic ones.", "Coordinates of k are in the reciprocal axes of the conventional cell.", "The remaining notes are on the crystal's structure and ground state.", "The gap in r²SCAN+rVV10 is typically 20 to 30% too narrow, by our tests."], "caution": "Some of these results are doubtful; see the notes after them.", "structure": {"cell": {"a": 6.864, "b": 4.965, "c": 7.292, "beta": 103.26}, "sites": [["Li", "2e", 0, 0.4773, 0.25], ["Ba", "2f", 0.5, 0.8039, 0.25], ["Au", "2a", 0, 0, 0], ["S", "4g", 0.2503, 0.3177, 0.0478]], "relaxed_in": "r²SCAN+rVV10", "starting_structure": "a calculated one from the Alexandria database"}, "values": {"refractive_index_at_long_wavelengths": 2.34, "electronic_permittivity": 5.45, "refractive_index_at_589_nm": 2.48, "refractive_index_at_589_nm_by_polarisation": {"along c": 2.33, "perpendicular to the bc plane": 2.52, "along b": 2.58}, "birefringence_at_long_wavelengths": 0.203, "birefringence_at_589_nm": 0.252, "abbe_number": 12, "onset_of_direct_absorption_at_1_per_μm_eV": 3.17, "onset_above_band_gap_eV": 0.57, "onset_of_direct_absorption_at_10_per_μm_eV": 3.53, "direct_absorption_at_589_nm_per_μm": 0, "efficiency_of_an_ideal_solar_cell_0.5_μm_thick_by_direct_absorption_percent": 2.4}, "ground_state": {"method": "r²SCAN+rVV10", "program": "dft", "energy_above_hull_meV_per_atom": 35, "magnetic_order": "none"}, "notes_on_the_results": {"notes": ["Every transition is moved up by 0.58 eV, which makes the least direct gap 3.10 eV, as in HSE06. The band gap in HSE06 is 2.59 eV, and without phonons nothing is absorbed between the two.", "The transition across r²SCAN+rVV10's least direct gap, at the zone-boundary point k = (0.5, 0, 0), is weak: its Kane energy 2|p|²/m is 0.56 eV, as a mean over polarisations. The first transition at that point whose mean Kane energy is 1 eV or more lies 0.46 eV higher.", "Some polarisation reaches 1 per μm at 3.14 eV, and at 3.23 eV all of them do, a spread of 0.09 eV. The first polarisation lies along b and the last at 37° from c, 90° apart.", "Up to 10 eV, the mean ε₂, smoothed by 0.1 eV, has peaks of 7.0 at 4.8 eV and 7.8 at 6.4 eV.", "Sunlight (AM1.5G) offers 5.1 mA/cm² above the band gap of 2.59 eV, of which a film 500 nm thick on a mirror, with no reflection at its front, absorbs 1.1 by direct transitions. With only the radiative loss of a perfect absorber with that gap, a film's efficiency would be 2.4%. With so indirect a gap a real film also absorbs with a phonon's help, as silicon does, and could be far more efficient.", "Spin–orbit coupling, which is left out, narrows the least direct gap by 0.12 eV, and may move the onsets by as much."]}, "run_times": {"this_property": ["HSE06 single point with band energies (10 atoms, 50 k-points, bands at 7 k-points): 10 s on 16 vCPUs (AMD EPYC).", "r²SCAN+rVV10 single point with independent-particle optics (10 atoms, 72 k-points, 99 bands, k·p interpolation between the k-points): 63 s on 4 vCPUs (Intel Xeon).", "r²SCAN+rVV10 single point with independent-particle optics (10 atoms, 72 k-points, 1 k-point for the optics, 31 empty bands): 33 s on 4 vCPUs (Intel Xeon).", "Together these used 9.1 vCPU-minutes."]}}